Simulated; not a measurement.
{"step": "TaHCl4* → TaCl4* + H*", "face": "Al₃Ta(110)", "about": "Part of a network of reactions for the thermal atomic layer deposition of Al3Ta on itself. The slab was cut from the crystal at rev-vdW-DF2's lattice (a = 3.846, c = 8.550 Å), and is 8.1 Å thick, with its lowest 57% of atoms held and Al outermost. In rev-vdW-DF2 it had the lowest surface energy of 23 endings of 9 low-index faces that aren't polar, each in its smallest cell, at chemical potentials midway between those of the film's equilibria with its two neighbouring solids. In rev-vdW-DF2's tests of this slab with Cl, CO and an adatom, a finer k-mesh than the energies' moved an energy of adsorption by up to 0.01 eV (0.7%), a wider cell (where the site was the same) by 0.01 eV (0.6%), and more held layers by 0.04 eV (2.3%), where the percentages are of those energies' mean size.", "method": "Plane-wave PAW DFT in our DFT code. rev-vdW-DF2 made the structures and vibrations, from starts that learned potentials proposed, and r²SCAN+rVV10, optB88-vdW and RPBE are single points on those structures. optB88-vdW is close kin to rev-vdW-DF2, so their agreement shows little, and RPBE has no dispersion, so it binds large fragments too weakly. A star marks what is adsorbed. Each fragment is alone in its cell on a clean face, where a film that grows is crowded and rough. Energies are electronic, with no zero-point energy unless they say so. The slab is Al66Ta18, with its lowest 48 atoms held, in a cell of 1.40 nm² by 25 Å, with a dipole correction. Its k-mesh is 2×2 shifted for structures and 3×3 for energies, which are extrapolated from a Gaussian smearing of 0.2 eV. Each energy had a search for lower electronic states. rev-vdW-DF2's also tested for a magnet, and the other methods have spin only where it found one. Wavenumbers are with the slab held still, so by the reduced mass the stretch of a bond to one of its atoms is too low, by up to about half where that atom is much the lighter. Reactants and products are each at their lowest found, and apart, from runs that aren't among those timed here. Atoms count as bonded within 1.22 times the sum of their covalent radii plus 0.1 Å, and hollows of different stacking aren't told apart.", "search": "The learned potential PET-MAD began 18 scans and 40 guesses with the bonds half made, and refined the lowest, which it also tried at 24 other places. Another learned potential climbed from 32 copies of the lowest tops. DFT tried 3 of the lowest paths, and a lower one may exist. Moves between sites and conformers are taken to be faster than the step. One calculator jumped between all these structures, which is the likely cause of any warning on its trajectory's energy.", "known_errors": ["Against 15 barriers of small molecules on Ru, Rh, Ir and NiAl, derived from measurements (three are those of functionals that match molecular beams, one of them RPBE), the mean absolute error was 0.41 eV (46% of the mean size) in rev-vdW-DF2, 0.50 (55%) in r²SCAN+rVV10, 0.35 (39%) in optB88-vdW and 0.16 (18%) in RPBE. On average rev-vdW-DF2 put the 7 from the gas 0.56 eV (77%) too low, the 5 splittings on the surface 0.29 eV (31%) too low and the 3 recombinations 0.28 eV (22%) too high. In rev-vdW-DF2, 29 differences between them of over 0.2 eV (0.87 on average) were 58% off, and 86% had the right sign. So rev-vdW-DF2 missed our pass mark (0.2 eV and 25%, with differences under 50% off and 85% right in sign). RPBE met it. Trends between faces are barely tested. No measured case had a halogen, a precursor or a large ligand, or was on Mo or a silicide.", "In all 26 whole reactions that were checked against tabulated enthalpies (of metal halides, carbonyls and RuO₄), all four methods put the way from the gaseous precursor to the film too far uphill, by a mean 1.6 to 1.9 eV a molecule (47% to 57% of the mean size). Their spread doesn't show this error, and how it's shared among the steps is unknown.", "A random 162 steps were searched again on PET-MAD alone, about three times as hard and from another seed. In rev-vdW-DF2 its top was over 0.1 eV lower (about 14% of a typical barrier) in 24, and that much higher in 11. Only 10 of the lower ones were converged saddles that lead to the products, and those were at most 0.5 eV lower.", "As a test of the program alone, VASP made r²SCAN+rVV10 single points on the same structures for 1099 steps of smaller fragments without spin. Its barriers differed from our DFT code's by a mean 0.004 eV (0.6% of their mean size), and by at most 0.03."], "outcome": "The top is a saddle that was converged on DFT's forces, with a negative curvature along its mode. DFT relaxations from its two sides gave the structures before and after it. Those could stop at 0.05 eV/Å, so either may be a shelf and no true minimum.", "top_above_the_reactants_eV": {"rev-vdW-DF2": 0.32, "r²SCAN+rVV10": 0.32, "optB88-vdW": 0.34, "RPBE": 0.45, "range": "0.13 eV, 36% of their mean size (0.02 eV without RPBE)"}, "reaction_energy_eV": {"rev-vdW-DF2": -0.09, "r²SCAN+rVV10": -0.15, "optB88-vdW": -0.08, "RPBE": -0.03, "range": "0.12 eV, of values near zero (0.07 eV without RPBE)", "signs": "too near zero to tell"}, "rates": {"about": "By transition-state theory, at kT/h over the highest in free energy of the top and the two sides, with no tunnelling, diffusion or count of equivalent paths. Where two fragments meet, a constant is per site, and is to be multiplied by both coverages. The adsorbate's atoms vibrate harmonically on a rigid slab, with imaginary modes and those under 50 cm⁻¹ raised to that, which understates the entropy of what is loosely bound.", "°C": [200, 300, 400], "forward": {"rev-vdW-DF2_zero_point_change_to_the_top_eV": -0.04, "rev-vdW-DF2_prefactor_over_the_top_at_300_°C_per_s": "4.4e+12", "log10_rate_constant_per_s": {"rev-vdW-DF2": [9.6, 10.2, 10.6], "r²SCAN+rVV10": [9.6, 10.2, 10.6], "optB88-vdW": [9.5, 10.1, 10.5], "RPBE": [8.2, 9.0, 9.6], "range": [1.4, 1.2, 1.0], "range_without_RPBE": [0.1, 0.1, 0.1]}}, "backward": {"rev-vdW-DF2_zero_point_change_to_the_top_eV": 0.01, "rev-vdW-DF2_prefactor_over_the_top_at_300_°C_per_s": "5.5e+12", "log10_rate_constant_per_s": {"rev-vdW-DF2": [8.2, 9.0, 9.6], "r²SCAN+rVV10": [7.6, 8.5, 9.1], "optB88-vdW": [8.1, 8.9, 9.5], "RPBE": [7.5, 8.4, 9.1], "range": [0.7, 0.6, 0.5], "range_without_RPBE": [0.6, 0.5, 0.5]}}}, "in_rev-vdW-DF2": {"apart": {"TaHCl4*": "Ta to 4 Al and 1 Ta; Cl to 1 Al (×3); H to 1 Al", "TaCl4*": "Ta to 4 Al and 1 Ta; Cl to 1 Al (×4)", "H*": "H to 2 Al"}, "along_the_path": {"before": {"eV_against_the_top_on_the_structures_mesh": -0.14, "parting_Ta1–H6_Å": 1.88, "bonded": "Ta to 4 Al and 1 Ta; Cl to 1 Al (×4); H to 2 Al"}, "top": {"eV_against_the_top_on_the_structures_mesh": 0.0, "parting_Ta1–H6_Å": 2.4, "bonded": "Ta to 4 Al and 1 Ta; Cl to 1 Al (×4); H to 2 Al"}, "after": {"eV_against_the_top_on_the_structures_mesh": -0.32, "parting_Ta1–H6_Å": 3.36, "bonded": "Ta to 4 Al and 1 Ta; Cl to 1 Al (×4); H to 2 Al"}}, "at_the_top": {"bonds_to_the_slab_Å": {"Ta1–Ta(s)": [2.72], "Ta1–Al(s)": [2.97, 2.98, 3.09, 3.09], "Cl2–Al(s)": [2.57], "Cl3–Al(s)": [2.57], "Cl4–Al(s)": [2.35], "Cl5–Al(s)": [2.35], "H6–Al(s)": [1.76, 1.76]}, "own_bonds_Å": {"Ta1–Cl2": 2.44, "Ta1–Cl3": 2.44, "Ta1–Cl4": 2.52, "Ta1–Cl5": 2.52}, "bader_charge_e": -2.36, "bader_charges_e": {"Ta1": 1.26, "Cl2": -0.67, "Cl3": -0.67, "Cl4": -0.73, "Cl5": -0.73, "H6": -0.81}, "work_function_eV": {"clean": 4.01, "with_it": 4.32}, "d_band_centre_of_the_bonded_atoms_when_clean_eV": 0.47, "largest_move_of_a_slab_atom_Å": 0.14, "wavenumbers_cm-1": "511i 44 56 63 96 98 132 134 154 190 192 210 233 260 284 295 1166 1388", "structure_Å": "Ta1 0.00 0.00 1.60; Cl2 1.87 -1.30 2.48; Cl3 -1.87 -1.30 2.48; Cl4 -1.56 1.82 2.37; Cl5 1.56 1.81 2.37; H6 0.00 -2.34 1.08; Ta(s) 0.00 0.11 -1.12; Al(s) 1.43 -2.12 0.08; Al(s) -1.41 2.28 0.07; Al(s) -1.44 -2.12 0.08; Al(s) 1.41 2.28 0.07"}}, "doubts": ["Some of these results are doubtful; see the notes after them."], "notes_on_the_results": {"doubts": ["TaCl4* had the program's warning on its electronic state: unconfirmed state."]}, "run_times": ["a search for a fragment's poses with the learned potential PET-MAD (90 atoms): 675 s on 16 vCPUs (AMD EPYC).", "a search for a step's saddles with the learned potential PET-MAD (90 atoms): 465 s on 16 vCPUs (AMD EPYC).", "rev-vdW-DF2 search for a saddle and its ends in our DFT code, with the learned potential PET-MAD choosing the steps, 2 runs (90 atoms): 644 to 715 s each on 16 vCPUs (AMD EPYC, Intel Xeon).", "rev-vdW-DF2 relaxation of a slab in our DFT code (84 atoms): 35 s on 16 vCPUs (AMD EPYC).", "rev-vdW-DF2 single point on a slab in our DFT code, with a search for lower electronic states, 3 runs (84 to 90 atoms): 18 to 462 s each on 16 vCPUs (AMD EPYC, Intel Xeon).", "r²SCAN+rVV10 single point on a slab in our DFT code, with a search for lower electronic states, 2 runs (84 to 90 atoms): 126 to 157 s each on 16 vCPUs (AMD EPYC).", "optB88-vdW single point on a slab in our DFT code, with a search for lower electronic states, 2 runs (84 to 90 atoms): 29 to 60 s each on 16 vCPUs (AMD EPYC).", "RPBE single point on a slab in our DFT code, with a search for lower electronic states, 2 runs (84 to 90 atoms): 28 to 55 s each on 16 vCPUs (AMD EPYC, Intel Xeon).", "searches for saddles and their ends with a learned potential, and not DFT (90 atoms): 28 s on one shared H100.", "rev-vdW-DF2 force constants of an adsorbate by finite differences in our DFT code (90 atoms): 477 s on 16 vCPUs (AMD EPYC)."]}